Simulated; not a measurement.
{"formula": "Ni9PtGe2", "space_group": "P4/mmm", "property": "relaxed structure and formation energy", "method": {"name": "r²SCAN", "program": "dft", "known_error": "On magnetic metals in our tests, it missed measured formation enthalpies by 0.08 eV per atom and volumes by 2% on average. Its competing phases and elements may have used any of our builds. Put on one zero, their energies agreed within 0.13 meV per atom in nine of ten, but about one magnetic run in fifty ended in another state."}, "notes": ["A learned potential took the relaxation's first steps, and DFT finished it. No distortion of lower symmetry was looked for, except any that an order of spins or orbitals brings, so the crystal may be unstable against one.", "The values with spin–orbit coupling rest on a further run, with no atom moved and the spins started along c. All the others leave it out.", "The hull is built from a list of measured and predicted phases of these elements, in the same method. Most of those were relaxed by a learned potential and then loosely by DFT, which in a few left the potential's cell as it was.", "In our tests the cohesive energies of 22 transition metals missed by 0.4 eV per atom on average, and a compound carries its elements' errors in proportion.", "The states at the Fermi level are averaged over about 0.1 eV.", "A label such as Ni1 counts that element's sites, in the structure's order.", "The formation energy is relative to ferromagnetic fcc Ni, fcc Pt and diamond Ge.", "Our list of phases has no other structure of this formula, so none was compared.", "r²SCAN can give a metal moments that are too large, or that the real one lacks, and can choose the wrong order."], "values": {"formation_energy_eV_per_atom": -0.15, "energy_above_hull_meV_per_atom": 43, "cohesive_energy_eV_per_atom": 4.76, "band_gap_eV": 0.0, "states_at_fermi_level_per_eV_per_atom": 1.13, "unenhanced_sommerfeld_coefficient_mJ_per_K2_per_mol_of_atoms": 2.66, "density_g_per_cm3": 10.6, "volume_Å3_per_atom": 11.34, "magnetic_order": "ferromagnetic", "kind_of_order_is_decided_in_this_method": true, "net_moment_μB_per_formula_unit": 3.76, "formation_energy_with_spin_orbit_eV_per_atom": -0.151, "band_gap_with_spin_orbit_eV": 0.0, "states_at_fermi_level_with_spin_orbit_per_eV_per_atom": 1.14, "dimensions_of_bonding": 3, "is_polar": false, "nearest_neighbours_Å": {"Ni–Ge": 2.49, "Ni–Ni": 2.49, "Ni–Pt": 2.53}, "neighbours": {"Ni1": "4 Pt at 2.53 Å and 8 Ni at 2.56 Å [cuboctahedron]", "Ni2": "8 Ni (4 at 2.49 and 4 at 2.53 Å) and 4 Ge at 2.50 Å [cuboctahedron]", "Ni3": "8 Ni (4 at 2.49 and 4 at 2.50 Å) and 4 Ge at 2.53 Å [cuboctahedron]", "Ni4": "2 Ge at 2.49 Å, 8 Ni (2 at 2.50, 4 at 2.53 and 2 at 2.56 Å) and 2 Pt at 2.56 Å [cuboctahedron]", "Pt": "12 Ni (4 at 2.53 and 8 at 2.56 Å) [cuboctahedron]", "Ge": "12 Ni (4 at 2.49, 4 at 2.50 and 4 at 2.53 Å) [cuboctahedron]"}, "shortest_distances_of_other_pairs_Å": {"Ge–Ge": 3.5, "Pt–Ge": 3.57, "Pt–Pt": 3.58}, "lowest_mixture_of_other_formulas": [{"formula": "Ni3Ge", "space_group": "Pm-3m", "share_of_atoms": 0.667, "formation_energy_eV_per_atom": -0.244, "structure_is_from": "the Materials Project"}, {"formula": "Ni3Pt", "space_group": "Pm-3m", "share_of_atoms": 0.333, "formation_energy_eV_per_atom": -0.09, "structure_is_from": "the Materials Project"}], "energy_above_that_mixture_meV_per_atom": 43}, "structure": {"cell": {"a": 3.578, "c": 10.628}, "sites": [["Ni", "1a", 0, 0, 0], ["Ni", "2e", 0, 0.5, 0.5], ["Ni", "2g", 0, 0, 0.3368], ["Ni", "4i", 0, 0.5, 0.1724], ["Pt", "1c", 0.5, 0.5, 0], ["Ge", "2h", 0.5, 0.5, 0.3355]], "relaxed_in": "r²SCAN", "before_relaxation": {"source": "a calculated one from the Alexandria database", "space_group": "P4/mmm", "cell": {"a": 3.613, "c": 10.742}, "sites": [["Ni", "1a", 0, 0, 0], ["Ni", "2e", 0, 0.5, 0.5], ["Ni", "2g", 0, 0, 0.3362], ["Ni", "4i", 0, 0.5, 0.1731], ["Pt", "1c", 0.5, 0.5, 0], ["Ge", "2h", 0.5, 0.5, 0.3349]]}}, "notes_on_the_results": {"notes": ["The relaxed crystal is itself among the listed phases, one from Alexandria."]}, "run_times": {"relaxation_and_ground_state": ["The learned potential PET-OMat, first guess at the structure, which DFT may not use (12 atoms): 13 s on 4 vCPUs (AMD EPYC).", "r²SCAN single point, 27 runs (12 atoms): from 15 s (324 k-points, light settings) to 61 s (324 k-points, spin-polarised, light settings) on 4 vCPUs (AMD EPYC), summing to 17 min.", "r²SCAN single point, 38 runs (spin-polarised): from 9 s (12 atoms, 324 k-points, light settings) to 86 s (24 atoms, 200 k-points, light settings) on 16 vCPUs, summing to 17 min.", "r²SCAN relaxation, 2 runs (spin-polarised): 16 s (12 atoms, 288 k-points, 5 steps) and 49 s (24 atoms, 392 k-points, 4 steps) on 16 vCPUs (AMD EPYC).", "r²SCAN single point, 5 runs (24 atoms, spin-polarised, light settings): from 57 s (192 k-points) to 7.7 min (200 k-points) on 16 vCPUs, summing to 16 min.", "r²SCAN single point with band energies (12 atoms, 784 k-points, bands at 164 k-points, spin-polarised): 23 s on 16 vCPUs (AMD EPYC).", "r²SCAN single point with density of states (12 atoms, 128 k-points, 1,024-point k-mesh for the density of states, spin-polarised): 13 s on 16 vCPUs (AMD EPYC).", "r²SCAN+SOC single point with density of states (12 atoms, 128 k-points, 1,024-point k-mesh for the density of states): 44 s on 16 vCPUs (AMD EPYC).", "Together these used 11 vCPU-hours."]}}